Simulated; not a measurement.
{"series": "Splitting the dimer of Ga(OMe)Z2, in the gas", "what_changes": "the ligand Z", "about": "These values are gathered from the members' own records, and the series may have further members that aren't given here. A pair of members is compared in the methods that have both. The methods disagree on it if two put it in opposite orders, each by more than any stated margin, and it's otherwise too close to tell if one is within that margin. Signs are counted likewise. A percentage is null where the mean size is within the margin. Agreement between methods doesn't show that they're right.", "quantities": [{"quantity": "the reaction's enthalpy at 298 K, in kJ/mol", "methods_and_checks": ["Single points, in Gaussian bases, on PBE0-D3(BJ) structures, with shared vibrational and spin–orbit terms. CCSD(T) is in a triple-zeta basis, with MP2's correction to quadruple zeta. A member may never have been made. The check that follows covers only the members that are marked as within it. On 20 measured enthalpies of splitting dimers (halides of Li, Na, K, Al, Ga, In, Sn and Fe, and Al2Me6), ωB97M-V is off by a mean of 5 kJ/mol (3.1%), and passes the marks that were set beforehand."], "members": [{"member": "GaH2(OMe) (Z = H)", "note": "The dimer is bridged by 2 OMe.", "ωB97M-V": 186.9, "PBE0-D3(BJ)": 181.4, "r²SCAN-D4": 188.6, "ωB97M(2)": 189.1, "CCSD(T)": 193.6}, {"member": "GaMe2(OMe) (Z = Me)", "note": "The dimer is bridged by 2 OMe.", "ωB97M-V": 186.2, "PBE0-D3(BJ)": 178.6, "r²SCAN-D4": 185.0, "ωB97M(2)": 187.1, "CCSD(T)": 192.5}, {"member": "GaCl2(OMe) (Z = Cl)", "note": "The dimer is bridged by 2 OMe.", "ωB97M-V": 223.4, "PBE0-D3(BJ)": 215.3, "r²SCAN-D4": 220.1, "ωB97M(2)": 225.3, "CCSD(T)": 229.9}], "agreement": {"margin": 4.0, "all methods": {"on_each_member's_sign": {"agree": 3, "disagree": 0}, "on_each_pair's_order": {"agree": 2, "disagree": 0, "too_close_to_tell": 1}}, "PBE0-D3(BJ) against ωB97M-V": {"on_each_member's_sign": {"agree": 3, "disagree": 0}, "on_each_pair's_order": {"agree": 2, "disagree": 0, "too_close_to_tell": 1}, "mean_difference": -7.07, "mean_absolute_difference_as_percent_of_the_mean_size": 3.6, "mean_absolute_difference_in_changes_between_members_as_percent_of_their_mean_size": 7.0}, "r²SCAN-D4 against ωB97M-V": {"on_each_member's_sign": {"agree": 3, "disagree": 0}, "on_each_pair's_order": {"agree": 2, "disagree": 0, "too_close_to_tell": 1}, "mean_difference": -0.933, "mean_absolute_difference_as_percent_of_the_mean_size": 1.0, "mean_absolute_difference_in_changes_between_members_as_percent_of_their_mean_size": 13.4}, "ωB97M(2) against ωB97M-V": {"on_each_member's_sign": {"agree": 3, "disagree": 0}, "on_each_pair's_order": {"agree": 2, "disagree": 0, "too_close_to_tell": 1}, "mean_difference": 1.67, "mean_absolute_difference_as_percent_of_the_mean_size": 0.8, "mean_absolute_difference_in_changes_between_members_as_percent_of_their_mean_size": 3.5}, "CCSD(T) against ωB97M-V": {"on_each_member's_sign": {"agree": 3, "disagree": 0}, "on_each_pair's_order": {"agree": 2, "disagree": 0, "too_close_to_tell": 1}, "mean_difference": 6.5, "mean_absolute_difference_as_percent_of_the_mean_size": 3.3, "mean_absolute_difference_in_changes_between_members_as_percent_of_their_mean_size": 1.1}}}]}